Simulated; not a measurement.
{"material": "amorphous Sb₁₃Te₄₉Se₃₈", "family": "selector and phase-change alloys", "design": {"base": "Te", "second": "Se", "second_percent": 38, "third": "Sb", "third_percent": 13, "fourth": null, "fourth_percent": 0}, "nominal_atomic_percent": {"Sb": 13.0, "Se": 38.0, "Te": 49.0}, "method": "One cell of this glass, which learned potentials quenched from the melt and DFT then relaxed. One cell's values scatter about the glass's. The melts were cooled under a load, which was chosen to bring six trial glasses near their measured densities. So fast a quench leaves more disorder than a real glass has, and the composition may really crystallise or unmix. VASP then calculated the cells in r²SCAN+rVV10 at one k-point, without spin. A cell counts as relaxed if no force is over 0.15 eV/Å. A learned potential proposes how the ions follow a strain or a field, and directions in which it slides are pinned. That can leave one cell's modulus a fifth too high. The moduli are Voigt's averages, an upper bound. Neighbours are counted within 0.4 Å of the sum of their covalent radii but not across four-membered rings, and their means are over the atoms. The mean bond length averages each kind of bond's median. The formation energy is from the elements' crystals and molecules, whose runs had their own cutoff and k-meshes, with no correction. The electrons' responses are plain r²SCAN's. The spectrum is of independent electrons on a finer mesh, with the empty bands raised by HSE06's shift. Tauc's line is fitted where α is 100,000 to 400,000 per cm. The index is at 1550 nm, from that spectrum alone. The index leaves out the defects' absorption, below the Tauc gap or under 0.25 eV in r²SCAN. A nearly gapless cell's index can be a fifth from the others'.", "check_against_measurements": {"summary": "Against measurements on chalcogenide films and glasses, this method's mean error, and its root-mean-square error in a change, were: density 3% low and 4% (32 cases, and 1 with no value); Young's modulus 14% low and 20% (32 cases); index 7% high and 11% (18 cases); dielectric constant κ 4% high and 24% (8 cases, and 2 with no value); Tauc gap 22% low and 29% (27 cases). Over amorphous materials of all sorts, they were 1% high and 2% for 50 bond lengths, and 1% high and 13% for 53 coordination numbers. Between like materials the Tauc gap did no better than predicting no change. There were too few cases to judge dielectric constant κ. No formation energy or thermal conductivity was compared.", "properties": {"density": {"bar": "met", "least_change_taken_as_resolved": "10%"}, "Young's modulus": {"bar": "missed, with an error in a change of 20%, against a bar of 13% and 44% for predicting no change", "least_change_taken_as_resolved": "22%"}, "refractive index": {"bar": "missed, with an error in a change of 11%, against a bar of 3.5% and 22% for predicting no change", "least_change_taken_as_resolved": "13%"}, "mean bond length": {"bar": "missed, with an error in a change of 2.7% among films, against a bar of 2% and 22% for predicting no change", "least_change_taken_as_resolved": "4%"}, "mean coordination number": {"bar": "missed, with an error in a change of 13% (15% among films), against a bar of 10% and 69% for predicting no change", "least_change_taken_as_resolved": "17%"}}, "failed": {"Tauc gap, between like materials": "an error in a change of 29%, against a bar of 9% and 24% for predicting no change"}}, "atoms_in_the_cell": {"Sb": 14, "Se": 39, "Te": 50}, "density_g_per_cm3": 5.386, "youngs_modulus_gpa": 19.691, "mean_coordination": 2.291, "mean_bond_length_angstrom": 2.69, "formation_energy_ev_per_atom": 0.01, "bulk_modulus_gpa": 15.651, "shear_modulus_gpa": 7.63, "failures": [], "structure_from_the_learned_potential": {"cubic_cell_side_angstrom": 14.986, "positions_angstrom": {"Sb": [[6.794, 14.918, 6.998], [12.67, 12.003, 13.496], [3.256, 1.477, 6.25], [2.842, 9.092, 9.573], [8.305, 12.8, 14.94], [5.168, 11.982, 11.224], [11.491, 0.81, 12.517], [1.013, 11.98, 11.535], [2.811, 13.282, 8.247], [7.64, 0.188, 11.197], [6.7, 8.409, 9.61], [6.556, 4.31, 13.706], [5.645, 8.363, 13.544], [7.464, 3.438, 7.538]], "Se": [[10.025, 14.213, 10.824], [14.107, 6.659, 2.04], [13.222, 4.951, 5.532], [6.921, 13.151, 9.655], [13.432, 10.428, 5.92], [13.635, 10.386, 11.692], [0.719, 2.374, 3.061], [13.136, 14.215, 9.453], [11.013, 5.75, 14.494], [8.376, 6.507, 10.395], [12.288, 13.999, 7.257], [4.42, 14.385, 5.022], [4.565, 7.19, 10.44], [0.896, 11.533, 8.914], [2.603, 13.108, 14.256], [13.713, 14.14, 12.489], [2.684, 9.951, 12.003], [8.654, 1.253, 8.365], [6.644, 2.127, 5.429], [6.98, 8.264, 6.594], [6.576, 13.999, 13.374], [9.312, 2.798, 12.554], [3.014, 13.851, 10.768], [6.353, 10.508, 14.963], [10.724, 0.966, 5.267], [9.374, 4.504, 6.085], [12.757, 2.416, 14.531], [6.496, 13.263, 1.943], [4.71, 10.78, 8.871], [9.66, 0.162, 0.861], [1.222, 0.277, 7.362], [5.721, 7.266, 1.293], [10.259, 7.69, 4.631], [4.083, 5.187, 14.156], [1.423, 4.572, 11.966], [4.763, 0.932, 8.321], [7.338, 4.061, 1.489], [7.665, 6.677, 13.473], [7.099, 9.846, 11.756]], "Te": [[10.193, 10.263, 8.07], [4.356, 4.947, 4.744], [3.147, 10.669, 0.592], [7.791, 7.163, 4.418], [0.24, 8.842, 2.939], [10.076, 11.156, 2.354], [11.558, 4.728, 11.555], [2.857, 3.864, 8.508], [1.626, 5.261, 4.502], [0.63, 13.774, 0.741], [0.791, 1.644, 0.636], [10.395, 6.531, 2.177], [1.672, 11.626, 4.173], [9.379, 2.721, 4.034], [5.736, 3.927, 10.861], [4.348, 8.497, 4.635], [2.587, 14.046, 3.155], [12.242, 12.651, 3.234], [3.261, 7.987, 2.038], [10.124, 9.145, 13.578], [13.231, 1.427, 4.183], [10.393, 3.329, 14.91], [0.572, 5.406, 9.58], [9.911, 12.888, 7.038], [8.173, 13.39, 3.85], [4.554, 1.814, 12.042], [13.846, 6.807, 7.121], [13.269, 6.843, 10.913], [7.519, 11.104, 5.424], [1.3, 7.707, 5.865], [11.151, 4.169, 8.891], [14.582, 12.713, 5.824], [11.638, 4.082, 2.868], [10.056, 11.754, 12.341], [12.927, 1.773, 10.244], [1.749, 2.094, 11.585], [11.68, 9.401, 0.812], [12.176, 14.652, 1.258], [0.388, 5.834, 14.976], [6.908, 1.554, 1.664], [3.545, 4.067, 1.394], [4.121, 1.421, 0.976], [4.645, 11.272, 5.026], [12.881, 10.422, 8.485], [14.23, 2.683, 6.466], [0.345, 10.192, 0.415], [9.75, 6.57, 8.199], [14.457, 7.938, 13.304], [7.193, 9.15, 2.289], [4.532, 5.745, 7.431]]}}, "structure_relaxed_by_dft": {"cubic_cell_side_angstrom": 15.099, "positions_angstrom": {"Sb": [[7.399, 0.265, 7.162], [12.758, 12.091, 13.401], [3.644, 1.387, 6.531], [3.161, 9.138, 9.588], [8.293, 13.23, 0.149], [5.304, 12.079, 11.397], [11.73, 1.073, 11.94], [1.016, 11.932, 11.353], [2.987, 13.109, 8.143], [7.597, 0.208, 11.695], [7.142, 8.686, 9.802], [6.34, 4.38, 13.954], [5.673, 8.432, 13.798], [7.767, 3.741, 8.388]], "Se": [[9.897, 14.473, 12.674], [14.307, 6.673, 2.133], [12.82, 5.269, 5.206], [7.306, 13.224, 10.124], [13.661, 10.458, 5.894], [13.773, 10.464, 11.604], [0.107, 2.56, 2.469], [12.884, 14.389, 9.199], [11.289, 5.731, 14.409], [8.793, 6.726, 10.505], [12.16, 14.01, 6.912], [4.589, 14.711, 4.775], [5.021, 7.371, 10.566], [1.024, 11.322, 8.804], [2.289, 13.121, 14.277], [13.627, 14.331, 12.251], [2.755, 9.991, 11.995], [8.947, 1.336, 8.941], [6.939, 2.682, 6.145], [6.919, 8.169, 6.695], [6.342, 14.237, 13.798], [9.267, 3.154, 12.326], [3.16, 13.802, 10.644], [6.422, 10.566, 0.084], [10.498, 1.193, 5.104], [9.489, 5.031, 6.909], [12.46, 2.077, 14.275], [6.501, 13.327, 2.094], [5.029, 10.908, 9.005], [9.47, 0.305, 1.327], [1.527, 0.099, 7.314], [5.653, 7.352, 1.443], [10.239, 7.521, 4.504], [3.91, 5.268, 14.494], [0.849, 3.911, 12.174], [5.085, 0.351, 8.44], [7.232, 4.151, 1.342], [7.614, 6.629, 13.636], [7.184, 9.946, 12.093]], "Te": [[10.183, 10.127, 7.619], [4.578, 5.162, 5.05], [3.019, 10.867, 0.539], [7.717, 7.094, 4.529], [0.183, 8.915, 3.036], [10.266, 10.821, 2.114], [11.728, 4.709, 11.415], [3.46, 3.892, 8.886], [1.854, 5.106, 5.442], [0.394, 13.915, 0.747], [0.724, 1.572, 0.229], [10.38, 6.517, 2.047], [1.628, 11.94, 4.118], [9.404, 3.066, 3.863], [5.334, 3.786, 10.936], [4.121, 8.716, 4.746], [2.564, 14.473, 3.165], [12.213, 12.553, 2.981], [3.169, 8.137, 2.176], [10.407, 8.818, 13.279], [12.993, 1.38, 3.675], [10.271, 3.425, 14.663], [1.009, 5.454, 10.079], [9.749, 12.932, 6.965], [8.316, 13.399, 3.921], [4.304, 1.723, 12.5], [13.762, 6.678, 7.105], [13.733, 6.758, 11.034], [7.336, 11.387, 5.612], [1.031, 7.755, 5.98], [12.135, 3.533, 8.913], [14.635, 12.854, 5.805], [11.687, 4.039, 2.514], [10.15, 11.487, 12.4], [14.068, 1.574, 9.223], [1.748, 1.632, 11.442], [11.951, 9.346, 0.381], [11.938, 14.542, 1.027], [0.594, 6.131, 0.104], [6.751, 1.726, 2.07], [3.406, 4.228, 1.69], [3.943, 1.585, 1.213], [4.444, 11.497, 5.061], [12.81, 10.423, 8.367], [13.846, 2.953, 5.859], [0.226, 10.339, 0.525], [10.325, 6.95, 8.465], [14.686, 8.107, 13.449], [7.155, 9.198, 2.347], [5.18, 6.061, 7.675]]}}, "run_times": ["melt and quench on a learned NEP in LAMMPS, and an anneal on PET-MAD-S 1.6, 6 runs (97 to 103 atoms): 679 to 1,114 s each on 4 vCPUs (AMD EPYC, Intel Xeon).", "r²SCAN+rVV10 relaxation in VASP, 6 runs (97 to 103 atoms): 2,118 to 8,671 s each on 16 vCPUs (AMD EPYC, Intel Xeon).", "r²SCAN response to a field in VASP, with no result, 3 runs: 83 to 371 s each on 16 vCPUs (AMD EPYC, Intel Xeon).", "r²SCAN+rVV10 elastic constants in VASP, 6 runs (97 to 103 atoms): 1,075 to 1,565 s each on 16 vCPUs (AMD EPYC, Intel Xeon).", "HSE06 levels in VASP, 4 runs (97 to 103 atoms): 209 to 378 s each on 16 vCPUs (AMD EPYC, Intel Xeon).", "r²SCAN optical spectrum in VASP, 4 runs (97 to 103 atoms): 494 to 767 s each on 16 vCPUs (AMD EPYC, Intel Xeon).", "r²SCAN response to a field in VASP (103 atoms): 5,077 s on 16 vCPUs (AMD EPYC).", "r²SCAN+rVV10 force constants in VASP (103 atoms): 1,995 s on 16 vCPUs (AMD EPYC)."]}